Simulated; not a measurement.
{"material": "amorphous Al₀.₅B₀.₅O₀.₆N₀.₆ on Si", "family": "amorphous insulators on silicon, germanium and other cubic channels", "design": {"channel": "Si", "host": "B", "guest": "Al", "share": 0.5, "nitrogen": 0.5}, "what": "one periodic stack of amorphous Al₀.₅B₀.₅O₀.₆N₀.₆ and Si(001), with two interfaces", "formula": "Al36B36N50O49Si88", "method": "A stack is periodic, with two abrupt interfaces on Si(001), and has no native oxide, interlayer, hydrogen or fixed charge. The insulator has just enough extra anions to take the electrons of the faces' cut bonds. The insulator was melted and quenched between the faces by the learned potential PET-MAD, with every mass set to 25 u, under restraints that keep the channel whole, its back bonds free of anions, the anions apart and the film unpolarised. Then r²SCAN relaxed it for up to about eight steps at one k-point, with the channel's inner planes held, and lined up the two sides by the potentials at their atoms. The insulator's edges are medians over 6 cells of the glass alone, which PET-MAD quenched and r²SCAN relaxed. They are from PBE0 with 1/ε∞ of exact exchange, in one snapshot of PET-MAD's zero-point and 300 K vibrations. The channel's edges are HSE06's at r²SCAN's lattice, with the valence edge raised as spin–orbit coupling raises r²SCAN's. The code is our DFT code, but for the channel's lattice and spin–orbit shift and the glass's ε∞, which are VASP's.", "check_against_measurements": {"summary": "This method failed its check, against internal photoemission from one group on 12 channels and photoemission from seven groups on silicon. Between channels, a change in the insulator's conduction edge over the channel's valence edge was 0.68 eV off (root mean square), where 0.5 was allowed and predicting no change gives 0.70. A change of insulator was 0.69 eV off for electrons, against 0.64, and 0.87 for holes, against 0.92. Without silica, both were about twice as far off as predicting no change. Against internal photoemission, the conduction edges of insulators other than silica lay 0.5 eV too low on silicon, on average, and 0.5 eV too high on germanium. Barriers for holes were 0.7 eV too high on average, and Al₂O₃'s and HfO₂'s on silicon 0.9 to 2.3 eV too high. Nine of the alloy channels weren't compared, SiGe among them. The channel's gap, which the barrier for electrons subtracts, is unchecked, as are the density, the permittivity and the bonds.", "properties": {}}, "caveats": ["The potential feels no long-range field, and it sets where the ions near the interface end up, and so the interface's dipole. Melting eight pairs again in r²SCAN moved their mean barriers by up to 0.7 eV, and the standard errors leave that out.", "A stack has a gap if r²SCAN gives it over 0.3 eV at its one k-point. The others are averaged in, and the mean is unsound if they are the majority.", "By our own rule, a cell is partly crystallised if its cations' strongest Bragg peak is over half a perfect crystal's. Glassy ones have 0.15 to 0.4 of it, and some lie between.", "The hybrid's gaps of these glasses can miss those of real films by about 2 eV either way. Silica's is 9.9 eV against a measured 8.9 (Afanas'ev and Stesmans, 2000)."], "against_photoemission": "This very pair wasn't compared. In the check's Al₂O₃ on Si, the insulator's conduction edge over the channel's valence edge is 1.37 eV below the median of 4 series of measurements (whose values span 0.6 eV), and the barrier for holes is 1.87 eV above the median of 6 series of measurements (whose values span 1.0 eV). In the check's AlN on Si, the insulator's conduction edge over the channel's valence edge is 1.70 eV below one group's measured value, and the barrier for holes is 0.53 eV below what follows from that group's gap of the insulator. In the check's Al₂Hf₂O₇ on Si, the insulator's conduction edge over the channel's valence edge is 0.76 eV below one group's measured value, and the barrier for holes is 1.77 eV above one group's measured value. In the check's AlLaO₃ on Si, the insulator's conduction edge over the channel's valence edge is within 0.1 eV of one group's measured value, and the barrier for holes is 0.36 eV above what follows from that group's gap of the insulator. Nitrogen moves the valence edge, and this design may miss by another amount.", "this_stack": {"electron_barrier_ev": 1.795, "hole_barrier_ev": 2.9, "r2scan_gap_at_one_k_point_ev": 1.162}, "mean_of_all_stacks": {"electron_barrier_ev": 1.905, "hole_barrier_ev": 2.786, "percent_with_a_gap": 80.0}, "partly_crystallised": false, "strongest_bragg_peak_of_the_cations": 0.148, "mean_atom_of_the_channel_faces": {"bonds_to_insulator_anions": 2.0, "bonds_to_insulator_cations": 0.25, "bonds_along_the_face": 0.0, "share_with_under_four_bonds": 0.0}, "largest_force_left_ev_angstrom": 0.285, "quench_ps": 13.8, "structure_from_learned_potential": {"lattice_angstrom": [[10.88, 0.0, 0.0], [0.0, 10.88, 0.0], [0.0, 0.0, 33.157]], "sites_fractional": [["Si", 0.0093, 0.0124, 0.4108], ["Si", 0.2179, 0.2186, 0.4138], ["Si", 0.0272, 0.5231, 0.4125], ["Si", 0.2383, 0.7382, 0.4077], ["Si", 0.508, 0.0305, 0.4174], ["Si", 0.7304, 0.2369, 0.4069], ["Si", 0.5219, 0.5165, 0.4113], ["Si", 0.7277, 0.7392, 0.4062], ["Si", 0.1267, 0.3733, 0.3717], ["Si", 0.3698, 0.1262, 0.3713], ["Si", 0.1209, 0.8755, 0.3686], ["Si", 0.3776, 0.6221, 0.3699], ["Si", 0.6234, 0.3785, 0.3674], ["Si", 0.8729, 0.1229, 0.3692], ["Si", 0.6097, 0.8821, 0.3716], ["Si", 0.8782, 0.6265, 0.3703], ["Si", 0.9987, 0.2518, 0.3293], ["Si", 0.2517, 0.9986, 0.3287], ["Si", 0.999, 0.7502, 0.3278], ["Si", 0.2509, 0.4963, 0.3292], ["Si", 0.4954, 0.2496, 0.3288], ["Si", 0.746, 0.9971, 0.3293], ["Si", 0.497, 0.7517, 0.3286], ["Si", 0.7537, 0.5007, 0.3282], ["Si", 0.125, 0.125, 0.2871], ["Si", 0.375, 0.375, 0.2871], ["Si", 0.125, 0.625, 0.2871], ["Si", 0.375, 0.875, 0.2871], ["Si", 0.625, 0.125, 0.2871], ["Si", 0.875, 0.375, 0.2871], ["Si", 0.625, 0.625, 0.2871], ["Si", 0.875, 0.875, 0.2871], ["Si", 0.0, 0.0, 0.2461], ["Si", 0.25, 0.25, 0.2461], ["Si", 0.0, 0.5, 0.2461], ["Si", 0.25, 0.75, 0.2461], ["Si", 0.5, 0.0, 0.2461], ["Si", 0.75, 0.25, 0.2461], ["Si", 0.5, 0.5, 0.2461], ["Si", 0.75, 0.75, 0.2461], ["Si", 0.125, 0.375, 0.2051], ["Si", 0.375, 0.125, 0.2051], ["Si", 0.125, 0.875, 0.2051], ["Si", 0.375, 0.625, 0.2051], ["Si", 0.625, 0.375, 0.2051], ["Si", 0.875, 0.125, 0.2051], ["Si", 0.625, 0.875, 0.2051], ["Si", 0.875, 0.625, 0.2051], ["Si", 0.0, 0.25, 0.1641], ["Si", 0.25, 0.0, 0.1641], ["Si", 0.0, 0.75, 0.1641], ["Si", 0.25, 0.5, 0.1641], ["Si", 0.5, 0.25, 0.1641], ["Si", 0.75, 0.0, 0.1641], ["Si", 0.5, 0.75, 0.1641], ["Si", 0.75, 0.5, 0.1641], ["Si", 0.125, 0.125, 0.123], ["Si", 0.375, 0.375, 0.123], ["Si", 0.125, 0.625, 0.123], ["Si", 0.375, 0.875, 0.123], ["Si", 0.625, 0.125, 0.123], ["Si", 0.875, 0.375, 0.123], ["Si", 0.625, 0.625, 0.123], ["Si", 0.875, 0.875, 0.123], ["Si", 0.9974, 0.0052, 0.0813], ["Si", 0.2481, 0.2518, 0.0833], ["Si", 0.0009, 0.4991, 0.0812], ["Si", 0.2525, 0.75, 0.0809], ["Si", 0.5051, 0.9973, 0.0812], ["Si", 0.7541, 0.2477, 0.0794], ["Si", 0.4973, 0.5042, 0.0818], ["Si", 0.7503, 0.7529, 0.0832], ["Si", 0.1261, 0.3731, 0.0399], ["Si", 0.3801, 0.1315, 0.0446], ["Si", 0.1285, 0.8822, 0.0428], ["Si", 0.3803, 0.6311, 0.0375], ["Si", 0.6261, 0.3803, 0.042], ["Si", 0.8814, 0.1263, 0.0342], ["Si", 0.6335, 0.8736, 0.039], ["Si", 0.8809, 0.6351, 0.0431], ["Si", 0.0452, 0.2234, 0.9942], ["Si", 0.2512, 0.0166, 0.004], ["Si", 0.9904, 0.7749, 0.0017], ["Si", 0.266, 0.4843, 0.0005], ["Si", 0.4757, 0.2792, 0.0035], ["Si", 0.7756, 0.9741, 0.9947], ["Si", 0.5381, 0.7272, 0.9958], ["Si", 0.7423, 0.5229, 0.0052], ["N", 0.3264, 0.9583, 0.9622], ["N", 0.2105, 0.0732, 0.7749], ["Al", 0.3577, 0.314, 0.5819], ["B", 0.6021, 0.7867, 0.7655], ["N", 0.2274, 0.3457, 0.9065], ["N", 0.8486, 0.8993, 0.6844], ["B", 0.8313, 0.6866, 0.5126], ["O", 0.0288, 0.141, 0.5208], ["Al", 0.0866, 0.9006, 0.6088], ["N", 0.751, 0.4739, 0.8634], ["O", 0.91, 0.3317, 0.5245], ["B", 0.455, 0.7387, 0.6223], ["Al", 0.0898, 0.0493, 0.4822], ["O", 0.1022, 0.0279, 0.7099], ["O", 0.9163, 0.7916, 0.8897], ["B", 0.8056, 0.3817, 0.7689], ["Al", 0.3261, 0.0218, 0.584], ["O", 0.7837, 0.3071, 0.924], ["B", 0.9896, 0.3647, 0.8147], ["N", 0.5032, 0.7964, 0.9509], ["N", 0.4757, 0.3697, 0.6164], ["N", 0.6706, 0.0792, 0.8111], ["B", 0.4268, 0.9028, 0.9419], ["N", 0.3577, 0.9934, 0.8333], ["B", 0.4741, 0.5158, 0.8913], ["Al", 0.9561, 0.0319, 0.6736], ["Al", 0.1232, 0.5744, 0.4833], ["Al", 0.36, 0.3802, 0.4804], ["Al", 0.8182, 0.2882, 0.6135], ["Al", 0.2234, 0.0566, 0.9312], ["N", 0.215, 0.939, 0.4948], ["Al", 0.5057, 0.528, 0.6015], ["Al", 0.2329, 0.0434, 0.6685], ["O", 0.4529, 0.0076, 0.554], ["N", 0.5436, 0.9634, 0.6789], ["O", 0.4458, 0.5863, 0.5556], ["B", 0.2968, 0.6624, 0.8846], ["Al", 0.6397, 0.1838, 0.7674], ["B", 0.2936, 0.9849, 0.795], ["O", 0.979, 0.7027, 0.7239], ["B", 0.7862, 0.5763, 0.6306], ["Al", 0.6757, 0.3304, 0.8867], ["B", 0.6692, 0.5585, 0.8715], ["N", 0.1266, 0.1792, 0.8712], ["N", 0.9962, 0.9433, 0.7678], ["O", 0.2498, 0.4507, 0.5852], ["Al", 0.5226, 0.1228, 0.698], ["N", 0.9776, 0.399, 0.8581], ["N", 0.6181, 0.1658, 0.8827], ["N", 0.5085, 0.385, 0.8884], ["N", 0.5308, 0.8312, 0.6147], ["O", 0.7151, 0.0153, 0.9524], ["N", 0.3433, 0.1377, 0.897], ["O", 0.0542, 0.5573, 0.643], ["B", 0.9005, 0.8376, 0.4634], ["B", 0.5778, 0.295, 0.6275], ["N", 0.6044, 0.1767, 0.5054], ["Al", 0.1495, 0.8346, 0.5328], ["O", 0.4169, 0.4741, 0.8062], ["Al", 0.4938, 0.0445, 0.5073], ["B", 0.8325, 0.8172, 0.6477], ["Al", 0.9978, 0.6873, 0.6726], ["O", 0.0302, 0.0293, 0.8339], ["N", 0.7752, 0.5704, 0.4953], ["O", 0.3125, 0.8047, 0.4441], ["O", 0.9364, 0.2177, 0.5817], ["N", 0.3491, 0.5479, 0.8972], ["O", 0.1709, 0.6719, 0.5274], ["N", 0.8837, 0.1912, 0.6597], ["O", 0.2866, 0.2698, 0.4533], ["B", 0.8741, 0.8264, 0.5714], ["Al", 0.5646, 0.7849, 0.8987], ["O", 0.3737, 0.3831, 0.9887], ["N", 0.9705, 0.9441, 0.4564], ["B", 0.8633, 0.4453, 0.843], ["Al", 0.861, 0.4078, 0.4822], ["B", 0.263, 0.464, 0.9184], ["Al", 0.1643, 0.1902, 0.8151], ["B", 0.3298, 0.6337, 0.6704], ["O", 0.358, 0.9724, 0.6365], ["N", 0.8765, 0.4263, 0.7995], ["O", 0.8854, 0.8729, 0.9846], ["O", 0.598, 0.2472, 0.6672], ["Al", 0.6839, 0.7631, 0.5935], ["N", 0.6257, 0.1333, 0.431], ["N", 0.7203, 0.8441, 0.757], ["O", 0.8653, 0.8892, 0.8271], ["O", 0.4808, 0.1822, 0.7489], ["N", 0.7924, 0.7481, 0.5478], ["Al", 0.3255, 0.2173, 0.7401], ["O", 0.1413, 0.6335, 0.4305], ["N", 0.1146, 0.9664, 0.9012], ["B", 0.6974, 0.5928, 0.4656], ["O", 0.9317, 0.7431, 0.4912], ["B", 0.6651, 0.2022, 0.4668], ["O", 0.9855, 0.3007, 0.949], ["Al", 0.8909, 0.8274, 0.7366], ["N", 0.0665, 0.7274, 0.9595], ["O", 0.2825, 0.1759, 0.5907], ["N", 0.2879, 0.3766, 0.7482], ["N", 0.6363, 0.621, 0.4313], ["O", 0.8404, 0.4492, 0.9749], ["O", 0.5256, 0.2193, 0.9622], ["N", 0.0915, 0.0505, 0.6355], ["Al", 0.7012, 0.918, 0.8118], ["B", 0.3369, 0.4761, 0.7749], ["B", 0.1005, 0.0123, 0.7513], ["O", 0.6667, 0.5963, 0.6103], ["O", 0.1808, 0.6912, 0.9022], ["N", 0.4245, 0.32, 0.5292], ["O", 0.2539, 0.4874, 0.4989], ["O", 0.3332, 0.1455, 0.6925], ["N", 0.5684, 0.6157, 0.8846], ["B", 0.6222, 0.1615, 0.8385], ["B", 0.5256, 0.2597, 0.5207], ["B", 0.968, 0.9509, 0.8093], ["Al", 0.4461, 0.3483, 0.8345], ["Al", 0.2926, 0.5615, 0.5457], ["O", 0.5183, 0.7335, 0.7427], ["O", 0.3034, 0.265, 0.8363], ["B", 0.8317, 0.8482, 0.8683], ["O", 0.3196, 0.8637, 0.7774], ["O", 0.3194, 0.7414, 0.6909], ["N", 0.7026, 0.8737, 0.875], ["B", 0.9803, 0.4561, 0.6356], ["Al", 0.4093, 0.836, 0.8232], ["O", 0.218, 0.8986, 0.5769], ["O", 0.0598, 0.2894, 0.7939], ["B", 0.3888, 0.0276, 0.874], ["O", 0.6688, 0.2692, 0.6002], ["O", 0.5835, 0.2737, 0.819], ["N", 0.3985, 0.6352, 0.6323], ["N", 0.9976, 0.482, 0.4607], ["Al", 0.4781, 0.2286, 0.9134], ["N", 0.8158, 0.8692, 0.608], ["N", 0.4712, 0.9461, 0.8995], ["B", 0.9609, 0.2287, 0.539], ["O", 0.0774, 0.8024, 0.6481], ["O", 0.9993, 0.8543, 0.5636], ["N", 0.8358, 0.6815, 0.6508], ["O", 0.4701, 0.4517, 0.4512], ["B", 0.8622, 0.3543, 0.9498], ["N", 0.4295, 0.9865, 0.4615], ["Al", 0.0283, 0.1989, 0.6248], ["N", 0.2923, 0.584, 0.7549], ["Al", 0.3562, 0.7313, 0.7415], ["Al", 0.6472, 0.0124, 0.9052], ["N", 0.739, 0.3247, 0.7424], ["N", 0.2756, 0.5157, 0.681], ["O", 0.6419, 0.618, 0.9841], ["O", 0.3523, 0.739, 0.859], ["Al", 0.1966, 0.4678, 0.6359], ["N", 0.1112, 0.1174, 0.4309], ["N", 0.2044, 0.5282, 0.9538], ["B", 0.1501, 0.6427, 0.9435], ["B", 0.2573, 0.2358, 0.879], ["Al", 0.0586, 0.8155, 0.9118], ["N", 0.6893, 0.0994, 0.7223], ["O", 0.0691, 0.3555, 0.6343], ["B", 0.4811, 0.9262, 0.645], ["Al", 0.6904, 0.9422, 0.7072], ["N", 0.1543, 0.1229, 0.9777], ["N", 0.7561, 0.2941, 0.4559], ["O", 0.7901, 0.8155, 0.4435], ["B", 0.0864, 0.0498, 0.8711], ["N", 0.8527, 0.4546, 0.6282], ["B", 0.3143, 0.9126, 0.4674], ["Al", 0.062, 0.3169, 0.8982], ["O", 0.5636, 0.8164, 0.8071], ["B", 0.272, 0.4902, 0.7235], ["Al", 0.7534, 0.2261, 0.6952]]}, "structure_after_r2scan": {"lattice_angstrom": [[10.88, 0.0, 0.0], [0.0, 10.88, 0.0], [0.0, 0.0, 33.157]], "sites_fractional": [["Si", 0.0067, 0.0137, 0.4097], ["Si", 0.2158, 0.2213, 0.413], ["Si", 0.0221, 0.5258, 0.4125], ["Si", 0.2346, 0.7402, 0.4076], ["Si", 0.5041, 0.0322, 0.417], ["Si", 0.7255, 0.2389, 0.4069], ["Si", 0.517, 0.5176, 0.4113], ["Si", 0.7258, 0.7406, 0.4056], ["Si", 0.1233, 0.3762, 0.372], ["Si", 0.3672, 0.1281, 0.3711], ["Si", 0.1187, 0.8768, 0.3683], ["Si", 0.3745, 0.6242, 0.3699], ["Si", 0.6195, 0.3797, 0.3675], ["Si", 0.8693, 0.1252, 0.3695], ["Si", 0.607, 0.8836, 0.3718], ["Si", 0.8757, 0.6286, 0.37], ["Si", 0.9979, 0.2517, 0.3291], ["Si", 0.2514, 0.9988, 0.3284], ["Si", 0.9989, 0.7499, 0.3273], ["Si", 0.2496, 0.4965, 0.3289], ["Si", 0.4946, 0.2491, 0.3283], ["Si", 0.745, 0.9973, 0.3291], ["Si", 0.4966, 0.7517, 0.3284], ["Si", 0.7522, 0.5002, 0.3281], ["Si", 0.125, 0.125, 0.2871], ["Si", 0.375, 0.375, 0.2871], ["Si", 0.125, 0.625, 0.2871], ["Si", 0.375, 0.875, 0.2871], ["Si", 0.625, 0.125, 0.2871], ["Si", 0.875, 0.375, 0.2871], ["Si", 0.625, 0.625, 0.2871], ["Si", 0.875, 0.875, 0.2871], ["Si", 0.0, 0.0, 0.2461], ["Si", 0.25, 0.25, 0.2461], ["Si", 0.0, 0.5, 0.2461], ["Si", 0.25, 0.75, 0.2461], ["Si", 0.5, 0.0, 0.2461], ["Si", 0.75, 0.25, 0.2461], ["Si", 0.5, 0.5, 0.2461], ["Si", 0.75, 0.75, 0.2461], ["Si", 0.125, 0.375, 0.2051], ["Si", 0.375, 0.125, 0.2051], ["Si", 0.125, 0.875, 0.2051], ["Si", 0.375, 0.625, 0.2051], ["Si", 0.625, 0.375, 0.2051], ["Si", 0.875, 0.125, 0.2051], ["Si", 0.625, 0.875, 0.2051], ["Si", 0.875, 0.625, 0.2051], ["Si", 0.0, 0.25, 0.1641], ["Si", 0.25, 0.0, 0.1641], ["Si", 0.0, 0.75, 0.1641], ["Si", 0.25, 0.5, 0.1641], ["Si", 0.5, 0.25, 0.1641], ["Si", 0.75, 0.0, 0.1641], ["Si", 0.5, 0.75, 0.1641], ["Si", 0.75, 0.5, 0.1641], ["Si", 0.125, 0.125, 0.123], ["Si", 0.375, 0.375, 0.123], ["Si", 0.125, 0.625, 0.123], ["Si", 0.375, 0.875, 0.123], ["Si", 0.625, 0.125, 0.123], ["Si", 0.875, 0.375, 0.123], ["Si", 0.625, 0.625, 0.123], ["Si", 0.875, 0.875, 0.123], ["Si", 0.999, 0.0023, 0.0813], ["Si", 0.2505, 0.249, 0.0834], ["Si", 0.0026, 0.496, 0.0815], ["Si", 0.2544, 0.747, 0.0811], ["Si", 0.5071, 0.9947, 0.0814], ["Si", 0.7553, 0.2451, 0.0795], ["Si", 0.4989, 0.5009, 0.0818], ["Si", 0.7522, 0.7502, 0.0831], ["Si", 0.1259, 0.3671, 0.0399], ["Si", 0.3812, 0.1271, 0.0446], ["Si", 0.1287, 0.8765, 0.043], ["Si", 0.3793, 0.625, 0.0372], ["Si", 0.6258, 0.3746, 0.0419], ["Si", 0.88, 0.121, 0.0338], ["Si", 0.6328, 0.8683, 0.0387], ["Si", 0.8814, 0.6295, 0.043], ["Si", 0.0455, 0.2152, 0.9954], ["Si", 0.2516, 0.0103, 0.0051], ["Si", 0.9907, 0.7689, 0.0019], ["Si", 0.266, 0.4753, 0.0006], ["Si", 0.476, 0.2735, 0.0031], ["Si", 0.7759, 0.966, 0.9947], ["Si", 0.5383, 0.7185, 0.9966], ["Si", 0.7424, 0.5165, 0.0055], ["N", 0.3265, 0.9499, 0.9633], ["N", 0.2015, 0.0629, 0.7768], ["Al", 0.3426, 0.3155, 0.5823], ["B", 0.5961, 0.7823, 0.7637], ["N", 0.2239, 0.3334, 0.9067], ["N", 0.8437, 0.8964, 0.684], ["B", 0.8221, 0.6915, 0.512], ["O", 0.0234, 0.1458, 0.5192], ["Al", 0.0769, 0.8941, 0.609], ["N", 0.7467, 0.4606, 0.8656], ["O", 0.9011, 0.3344, 0.525], ["B", 0.4407, 0.7396, 0.6202], ["Al", 0.0859, 0.0532, 0.4808], ["O", 0.0946, 0.0215, 0.7112], ["O", 0.9147, 0.7805, 0.8893], ["B", 0.8008, 0.3756, 0.77], ["Al", 0.3036, 0.0305, 0.585], ["O", 0.7817, 0.2907, 0.9263], ["B", 0.9835, 0.3549, 0.8155], ["N", 0.5, 0.7859, 0.9516], ["N", 0.4661, 0.3655, 0.6164], ["N", 0.6696, 0.0683, 0.8109], ["B", 0.4246, 0.8923, 0.9426], ["N", 0.3562, 0.9832, 0.8333], ["B", 0.4687, 0.5042, 0.8908], ["Al", 0.9473, 0.0342, 0.6734], ["Al", 0.1176, 0.5767, 0.4832], ["Al", 0.3536, 0.3829, 0.4804], ["Al", 0.8166, 0.2827, 0.6142], ["Al", 0.2225, 0.0455, 0.9321], ["N", 0.2096, 0.9431, 0.4951], ["Al", 0.4961, 0.5253, 0.6018], ["Al", 0.2228, 0.0332, 0.6706], ["O", 0.4294, 0.0364, 0.5546], ["N", 0.5374, 0.9594, 0.6769], ["O", 0.4392, 0.5875, 0.5563], ["B", 0.2906, 0.6497, 0.8838], ["Al", 0.6357, 0.1756, 0.7676], ["B", 0.2879, 0.9766, 0.7958], ["O", 0.9701, 0.6973, 0.7244], ["B", 0.7792, 0.5732, 0.6306], ["Al", 0.6729, 0.3181, 0.8902], ["B", 0.6637, 0.5455, 0.8725], ["N", 0.1233, 0.1677, 0.87], ["N", 0.9877, 0.9366, 0.7688], ["O", 0.241, 0.4556, 0.5855], ["Al", 0.5193, 0.1175, 0.6974], ["N", 0.9712, 0.3832, 0.8591], ["N", 0.6148, 0.1543, 0.8825], ["N", 0.5053, 0.3738, 0.8883], ["N", 0.5176, 0.8312, 0.6118], ["O", 0.7145, 0.0038, 0.952], ["N", 0.3393, 0.1263, 0.897], ["O", 0.0456, 0.5539, 0.6446], ["B", 0.8964, 0.8407, 0.4631], ["B", 0.571, 0.294, 0.6277], ["N", 0.5919, 0.184, 0.5048], ["Al", 0.1384, 0.8377, 0.5319], ["O", 0.4185, 0.465, 0.8057], ["Al", 0.4723, 0.059, 0.5069], ["B", 0.8243, 0.8137, 0.6476], ["Al", 0.9896, 0.6838, 0.6732], ["O", 0.0135, 0.0138, 0.837], ["N", 0.7691, 0.5748, 0.4946], ["O", 0.3052, 0.8052, 0.445], ["O", 0.935, 0.2155, 0.581], ["N", 0.3436, 0.5354, 0.8962], ["O", 0.1634, 0.6749, 0.5274], ["N", 0.8788, 0.1889, 0.6593], ["O", 0.2843, 0.2707, 0.453], ["B", 0.8614, 0.8279, 0.5712], ["Al", 0.5616, 0.7726, 0.8998], ["O", 0.3741, 0.376, 0.9872], ["N", 0.9676, 0.9459, 0.4556], ["B", 0.8582, 0.4331, 0.8447], ["Al", 0.8551, 0.4106, 0.482], ["B", 0.2591, 0.4521, 0.9184], ["Al", 0.1625, 0.1873, 0.8148], ["B", 0.3204, 0.6339, 0.6705], ["O", 0.3478, 0.9737, 0.6358], ["N", 0.8714, 0.4208, 0.8007], ["O", 0.8867, 0.8664, 0.9841], ["O", 0.591, 0.2451, 0.6675], ["Al", 0.6723, 0.7599, 0.5926], ["N", 0.6203, 0.1369, 0.4307], ["N", 0.714, 0.8388, 0.7557], ["O", 0.857, 0.8684, 0.826], ["O", 0.4769, 0.1743, 0.7485], ["N", 0.7786, 0.7523, 0.5469], ["Al", 0.3249, 0.2154, 0.7391], ["O", 0.1367, 0.635, 0.4301], ["N", 0.1162, 0.9556, 0.9013], ["B", 0.691, 0.5937, 0.4647], ["O", 0.9247, 0.7482, 0.492], ["B", 0.6561, 0.2075, 0.4668], ["O", 0.9842, 0.2901, 0.9503], ["Al", 0.885, 0.8243, 0.7366], ["N", 0.0661, 0.718, 0.9598], ["O", 0.248, 0.1855, 0.5935], ["N", 0.2873, 0.3734, 0.7475], ["N", 0.633, 0.6221, 0.4297], ["O", 0.8383, 0.4425, 0.9743], ["O", 0.5258, 0.2121, 0.9617], ["N", 0.0833, 0.0426, 0.6366], ["Al", 0.695, 0.906, 0.8118], ["B", 0.3378, 0.4718, 0.7748], ["B", 0.0923, 0.0049, 0.7528], ["O", 0.6582, 0.5936, 0.6104], ["O", 0.1747, 0.6777, 0.9013], ["N", 0.4104, 0.3204, 0.5302], ["O", 0.2485, 0.4913, 0.4987], ["O", 0.3246, 0.1371, 0.693], ["N", 0.5626, 0.6047, 0.8846], ["B", 0.6202, 0.1506, 0.8383], ["B", 0.5157, 0.2661, 0.522], ["B", 0.958, 0.9384, 0.8104], ["Al", 0.4445, 0.3386, 0.8341], ["Al", 0.2855, 0.565, 0.5455], ["O", 0.5115, 0.7342, 0.74], ["O", 0.3015, 0.2561, 0.8361], ["B", 0.827, 0.8338, 0.8682], ["O", 0.3138, 0.8563, 0.7776], ["O", 0.3075, 0.7418, 0.6911], ["N", 0.6986, 0.86, 0.8753], ["B", 0.9731, 0.4528, 0.6362], ["Al", 0.405, 0.8248, 0.8232], ["O", 0.2058, 0.9009, 0.5765], ["O", 0.0544, 0.2827, 0.7936], ["B", 0.3856, 0.016, 0.8742], ["O", 0.665, 0.2718, 0.6013], ["O", 0.5786, 0.2605, 0.8179], ["N", 0.388, 0.6356, 0.6323], ["N", 0.993, 0.4837, 0.4608], ["Al", 0.4733, 0.2173, 0.9135], ["N", 0.8039, 0.8658, 0.6083], ["N", 0.4679, 0.9341, 0.8994], ["B", 0.9548, 0.2312, 0.5381], ["O", 0.072, 0.7943, 0.6477], ["O", 0.9877, 0.8545, 0.5639], ["N", 0.8281, 0.6783, 0.6509], ["O", 0.4665, 0.4548, 0.4521], ["B", 0.8604, 0.3429, 0.9513], ["N", 0.4215, 0.9902, 0.4609], ["Al", 0.0424, 0.1956, 0.6205], ["N", 0.2933, 0.5804, 0.7554], ["Al", 0.3495, 0.7297, 0.7411], ["Al", 0.6435, 0.0002, 0.9055], ["N", 0.736, 0.3172, 0.7433], ["N", 0.2687, 0.5146, 0.6814], ["O", 0.6427, 0.6111, 0.9836], ["O", 0.344, 0.7257, 0.8574], ["Al", 0.1887, 0.4692, 0.6364], ["N", 0.1094, 0.1183, 0.4294], ["N", 0.2024, 0.5179, 0.9537], ["B", 0.147, 0.6317, 0.9434], ["B", 0.2535, 0.2243, 0.8791], ["Al", 0.0567, 0.8047, 0.9117], ["N", 0.6836, 0.0937, 0.7216], ["O", 0.0637, 0.3538, 0.6342], ["B", 0.4722, 0.9259, 0.6431], ["Al", 0.6839, 0.937, 0.7058], ["N", 0.1535, 0.1144, 0.9782], ["N", 0.7493, 0.2982, 0.4558], ["O", 0.7867, 0.8168, 0.4431], ["B", 0.0819, 0.0381, 0.8715], ["N", 0.846, 0.4515, 0.6284], ["B", 0.3075, 0.9153, 0.4672], ["Al", 0.0589, 0.3035, 0.899], ["O", 0.5588, 0.8055, 0.806], ["B", 0.2695, 0.4885, 0.7238], ["Al", 0.7482, 0.2223, 0.6952]]}, "definitions": "The barrier for holes is the channel's valence edge less the insulator's, and that for electrons is the insulator's conduction edge less the channel's. By our own rule, the glass's valence edge passes over one filled level for every 20 anions, which in oxides usually puts it 0.2 to 0.7 eV under the highest, and with nitrogen can put it further. Its conduction edge passes over up to as many empty levels that are spread over fewer than ten atoms.", "run_times": ["r²SCAN and HSE06 on the channel's crystal in our DFT code (8 atoms): 26 s on 16 vCPUs (Intel Xeon).", "melt, quench and vibrations of the glass with PET-MAD, 6 runs (141 atoms): 1,379 to 2,141 s each on 4 vCPUs (Intel Xeon).", "r²SCAN relaxation of the glass in our DFT code, 6 runs (141 atoms): 123 to 477 s each on 16 vCPUs (AMD EPYC, Intel Xeon).", "levels of the glass in our DFT code, once with HSE06 and twice with dielectric-dependent PBE0, 6 runs (141 atoms): 166 to 374 s each on 16 vCPUs (AMD EPYC, Intel Xeon).", "melt and quench of the insulator on the channel with PET-MAD, 10 runs (259 atoms): 639 to 1,161 s each on 16 vCPUs (AMD EPYC, Intel Xeon).", "r²SCAN relaxation of the stack in our DFT code, 10 runs (259 atoms): 107 to 294 s each on 16 vCPUs (AMD EPYC, Intel Xeon)."]}